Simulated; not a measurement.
{"formula": "K2Cd2Te2Se", "space_group": "C2/m", "property": "lattice thermal conductivity", "of": {"temperature_K": 300}, "method": {"name": "harmonic phonons by finite displacements in r²SCAN+rVV10", "program": "Our DFT code for the forces and phonopy 4.13 for the interpolation, with our own scripts for the force constants and sums", "known_error": "In our tests of r²SCAN, 11 of 136 crystals with a measured structure had an imaginary mode, and in 7 crystals whose lowest mode was at 20i to 73i cm⁻¹, VASP's lay within 9 cm⁻¹ of it."}, "notes": ["Wavevectors q are in the reciprocal axes of the conventional cell.", "The values leave out spin–orbit coupling.", "The remaining notes are on the crystal's structure and ground state.", "The gap in r²SCAN+rVV10 is typically 20 to 30% too narrow, by our tests.", "With spin–orbit coupling a gap in r²SCAN+rVV10 is usually too narrow, so it needn't be nearer the real one than the gap without."], "values": {"conductivity_W_per_m_K": null}, "structure": {"cell": {"a": 14.835, "b": 4.559, "c": 8.277, "beta": 121.91}, "sites": [["K", "4i", 0.4388, 0, 0.6846], ["Cd", "4i", 0.194, 0, 0.0798], ["Te", "4i", 0.1823, 0, 0.7143], ["Se", "2a", 0, 0, 0]], "relaxed_in": "r²SCAN+rVV10", "starting_structure": "a calculated one from the Alexandria database"}, "ground_state": {"method": "r²SCAN+rVV10", "program": "our DFT code", "energy_above_hull_meV_per_atom": 19, "magnetic_order": "none"}, "notes_on_the_results": {"notes": ["No conductivity was calculated, since the Boltzmann equation needs every phonon to be real.", "There are imaginary modes at 1 of the 6 wavevectors that were calculated. The lowest calculated mode is 23i cm⁻¹ at q = (0, 0, 1/2). It has 30% of its kinetic energy on Cd, 28% on Te, 28% on Se and 15% on K, and moves the atoms mostly along b. Se moves furthest. So the crystal would probably distort at 0 K, unless zero-point motion prevents it. Heat can make such a structure stable, which harmonic phonons can't show."]}, "run_times": {"this_property": ["Our DFT code, r²SCAN+rVV10 single point (7 atoms, 128 k-points): 9 s on 4 vCPUs (AMD EPYC).", "Our DFT code, r²SCAN+rVV10 single point, 64 runs: from 6 s (7 atoms, 128 k-points) to 36 s (14 atoms, 64 k-points) on 16 vCPUs, summing to 16 min.", "Our DFT code, r²SCAN DFPT permittivity and Born charges with their ground state (7 atoms, 72 k-points, 486-point k-mesh for the density and further k-points of its own for the field's response): 38 s on 16 vCPUs (AMD EPYC).", "phonopy, phonon spectrum and thermal properties from given force constants (7 atoms): 3 s on 4 vCPUs (AMD EPYC).", "phonopy, phonon density of states from given force constants (7 atoms): 2 s on 4 vCPUs (AMD EPYC).", "Together these used 4.5 vCPU-hours."]}}